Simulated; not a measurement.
{"material": "amorphous La₂Ti₂O₇ on InGaAs₂", "family": "amorphous insulators on silicon, germanium and other cubic channels", "design": {"channel": "InGaAs2", "host": "Ti", "guest": "La", "share": 0.5, "nitrogen": 0}, "what": "one periodic stack of amorphous La₂Ti₂O₇ and InGaAs₂(001), with two interfaces", "formula": "Ga24In24La24Ti24As40O96", "method": "A stack is periodic, with two abrupt interfaces on InGaAs₂(001), and has no native oxide, interlayer, hydrogen or fixed charge. Both of the channel's faces end in Ga and In. The insulator has just enough extra anions to take the electrons of the faces' cut bonds. The channel is an unstrained, ordered cell of eight atoms, and not a random alloy. The insulator was melted and quenched between the faces by the learned potential PET-MAD, with every mass set to 25 u, under restraints that keep the channel whole, its back bonds free of anions, the anions apart and the film unpolarised. Then r²SCAN relaxed it for up to about eight steps at one k-point, with the channel's inner planes held, and lined up the two sides by the potentials at their atoms. The insulator's edges are medians over 6 cells of the glass alone, which PET-MAD quenched and r²SCAN relaxed. They are from PBE0 with 1/ε∞ of exact exchange, in one snapshot of PET-MAD's zero-point and 300 K vibrations. The channel's edges are HSE06's at r²SCAN's lattice, with the valence edge raised as spin–orbit coupling raises r²SCAN's. The code is our DFT code, but for the channel's lattice and spin–orbit shift and the glass's ε∞, which are VASP's.", "check_against_measurements": {"summary": "This method failed its check, against internal photoemission from one group on 12 channels and photoemission from seven groups on silicon. Between channels, a change in the insulator's conduction edge over the channel's valence edge was 0.68 eV off (root mean square), where 0.5 was allowed and predicting no change gives 0.70. A change of insulator was 0.69 eV off for electrons, against 0.64, and 0.87 for holes, against 0.92. Without silica, both were about twice as far off as predicting no change. Against internal photoemission, the conduction edges of insulators other than silica lay 0.5 eV too low on silicon, on average, and 0.5 eV too high on germanium. Barriers for holes were 0.7 eV too high on average, and Al₂O₃'s and HfO₂'s on silicon 0.9 to 2.3 eV too high. Nine of the alloy channels weren't compared, SiGe among them. The channel's gap, which the barrier for electrons subtracts, is unchecked, as are the density, the permittivity and the bonds.", "properties": {}}, "caveats": ["The potential feels no long-range field, and it sets where the ions near the interface end up, and so the interface's dipole. Melting eight pairs again in r²SCAN moved their mean barriers by up to 0.7 eV, and the standard errors leave that out.", "A stack has a gap if r²SCAN gives it over 0.3 eV at its one k-point. The others are averaged in, and the mean is unsound if they are the majority.", "By our own rule, a cell is partly crystallised if its cations' strongest Bragg peak is over half a perfect crystal's. Glassy ones have 0.15 to 0.4 of it, and some lie between.", "The hybrid's gaps of these glasses can miss those of real films by about 2 eV either way. Silica's is 9.9 eV against a measured 8.9 (Afanas'ev and Stesmans, 2000)."], "this_stack": {"electron_barrier_ev": 2.24, "hole_barrier_ev": 2.325, "r2scan_gap_at_one_k_point_ev": 1.552}, "mean_of_all_stacks": {"electron_barrier_ev": 2.13, "hole_barrier_ev": 2.436, "percent_with_a_gap": 100.0}, "partly_crystallised": false, "strongest_bragg_peak_of_the_cations": 0.225, "mean_atom_of_the_channel_faces": {"bonds_to_insulator_anions": 2.188, "bonds_to_insulator_cations": 0.062, "bonds_along_the_face": 0.0, "share_with_under_four_bonds": 0.0}, "largest_force_left_ev_angstrom": 0.151, "quench_ps": 14.4, "structure_from_learned_potential": {"lattice_angstrom": [[11.782, 0.0, 0.0], [0.0, 11.782, 0.0], [0.0, 0.0, 32.147]], "sites_fractional": [["Ga", 0.0321, 0.993, 0.4493], ["In", 0.2397, 0.219, 0.4592], ["Ga", 0.978, 0.5073, 0.4587], ["In", 0.269, 0.6915, 0.4751], ["Ga", 0.4741, 0.9583, 0.4668], ["In", 0.7945, 0.2795, 0.46], ["Ga", 0.5232, 0.5068, 0.4509], ["In", 0.7433, 0.7385, 0.4485], ["As", 0.1108, 0.3734, 0.4191], ["As", 0.391, 0.1181, 0.4134], ["As", 0.132, 0.8465, 0.4107], ["As", 0.3863, 0.6186, 0.4114], ["As", 0.6276, 0.3625, 0.4132], ["As", 0.901, 0.1289, 0.4138], ["As", 0.6114, 0.8826, 0.4119], ["As", 0.8872, 0.6251, 0.4053], ["Ga", 0.0045, 0.2543, 0.3663], ["In", 0.2491, 0.9962, 0.3677], ["Ga", 0.0043, 0.7562, 0.3635], ["In", 0.2442, 0.4937, 0.368], ["Ga", 0.4971, 0.2461, 0.3669], ["In", 0.7553, 0.007, 0.3677], ["Ga", 0.4994, 0.7532, 0.3661], ["In", 0.7465, 0.4958, 0.3647], ["As", 0.1151, 0.125, 0.3207], ["As", 0.385, 0.375, 0.3207], ["As", 0.1151, 0.625, 0.3207], ["As", 0.385, 0.875, 0.3207], ["As", 0.6151, 0.125, 0.3207], ["As", 0.885, 0.375, 0.3207], ["As", 0.6151, 0.625, 0.3207], ["As", 0.885, 0.875, 0.3207], ["Ga", 0.0, 0.0, 0.2749], ["In", 0.25, 0.25, 0.2749], ["Ga", 0.0, 0.5, 0.2749], ["In", 0.25, 0.75, 0.2749], ["Ga", 0.5, 0.0, 0.2749], ["In", 0.75, 0.25, 0.2749], ["Ga", 0.5, 0.5, 0.2749], ["In", 0.75, 0.75, 0.2749], ["As", 0.1151, 0.375, 0.2291], ["As", 0.385, 0.125, 0.2291], ["As", 0.1151, 0.875, 0.2291], ["As", 0.385, 0.625, 0.2291], ["As", 0.6151, 0.375, 0.2291], ["As", 0.885, 0.125, 0.2291], ["As", 0.6151, 0.875, 0.2291], ["As", 0.885, 0.625, 0.2291], ["Ga", 0.0, 0.25, 0.1832], ["In", 0.25, 0.0, 0.1832], ["Ga", 0.0, 0.75, 0.1832], ["In", 0.25, 0.5, 0.1832], ["Ga", 0.5, 0.25, 0.1832], ["In", 0.75, 0.0, 0.1832], ["Ga", 0.5, 0.75, 0.1832], ["In", 0.75, 0.5, 0.1832], ["As", 0.1151, 0.125, 0.1374], ["As", 0.385, 0.375, 0.1374], ["As", 0.1151, 0.625, 0.1374], ["As", 0.385, 0.875, 0.1374], ["As", 0.6151, 0.125, 0.1374], ["As", 0.885, 0.375, 0.1374], ["As", 0.6151, 0.625, 0.1374], ["As", 0.885, 0.875, 0.1374], ["Ga", 0.996, 0.0055, 0.0934], ["In", 0.2425, 0.2556, 0.091], ["Ga", 0.9937, 0.5078, 0.0912], ["In", 0.2465, 0.7542, 0.0923], ["Ga", 0.5008, 0.0005, 0.0924], ["In", 0.7488, 0.2502, 0.0903], ["Ga", 0.5038, 0.4936, 0.0947], ["In", 0.7521, 0.7502, 0.0907], ["As", 0.0977, 0.3787, 0.0435], ["As", 0.3821, 0.1254, 0.0484], ["As", 0.11, 0.8841, 0.0476], ["As", 0.3841, 0.6165, 0.0527], ["As", 0.6118, 0.376, 0.0442], ["As", 0.8863, 0.1232, 0.043], ["As", 0.611, 0.8736, 0.0444], ["As", 0.8959, 0.6386, 0.0423], ["Ga", 0.0152, 0.2295, 0.9957], ["In", 0.2281, 0.0207, 0.0034], ["Ga", 0.0036, 0.784, 0.9932], ["In", 0.2602, 0.4859, 0.0072], ["Ga", 0.4701, 0.2681, 0.0019], ["In", 0.7774, 0.9674, 0.0015], ["Ga", 0.5082, 0.718, 0.0058], ["In", 0.7329, 0.53, 0.0055], ["O", 0.176, 0.3525, 0.8173], ["O", 0.4061, 0.3388, 0.5791], ["O", 0.3183, 0.4899, 0.6725], ["O", 0.4963, 0.0818, 0.7403], ["O", 0.2064, 0.0423, 0.6991], ["O", 0.8503, 0.0239, 0.5764], ["La", 0.046, 0.6475, 0.7112], ["La", 0.4358, 0.2561, 0.7212], ["Ti", 0.7209, 0.7166, 0.7401], ["O", 0.554, 0.4183, 0.9328], ["O", 0.2248, 0.2802, 0.72], ["O", 0.9624, 0.2931, 0.8544], ["O", 0.0698, 0.9062, 0.6258], ["La", 0.8124, 0.5533, 0.5456], ["O", 0.0709, 0.4559, 0.6834], ["O", 0.7628, 0.3912, 0.8774], ["O", 0.3933, 0.042, 0.5082], ["La", 0.8087, 0.9219, 0.8976], ["O", 0.6973, 0.0232, 0.9473], ["La", 0.7567, 0.2659, 0.8238], ["O", 0.4956, 0.1775, 0.9555], ["O", 0.3327, 0.6655, 0.801], ["La", 0.9146, 0.6914, 0.8201], ["O", 0.6022, 0.6187, 0.7448], ["O", 0.3432, 0.3744, 0.8868], ["Ti", 0.2039, 0.4301, 0.7075], ["O", 0.9198, 0.2925, 0.7705], ["O", 0.3681, 0.2423, 0.7951], ["Ti", 0.7368, 0.9087, 0.6741], ["O", 0.9002, 0.0036, 0.7474], ["Ti", 0.6942, 0.3619, 0.6343], ["O", 0.8546, 0.6474, 0.742], ["O", 0.7004, 0.7345, 0.6794], ["O", 0.2888, 0.5676, 0.9486], ["O", 0.9541, 0.2582, 0.9433], ["O", 0.5677, 0.48, 0.8196], ["La", 0.3752, 0.6591, 0.719], ["O", 0.0256, 0.2014, 0.676], ["La", 0.3607, 0.1458, 0.5757], ["O", 0.1315, 0.7593, 0.9595], ["O", 0.2435, 0.971, 0.5615], ["O", 0.7891, 0.7318, 0.6017], ["Ti", 0.2589, 0.9493, 0.5068], ["O", 0.0067, 0.6175, 0.4998], ["La", 0.8539, 0.1903, 0.7153], ["O", 0.4957, 0.6775, 0.6405], ["Ti", 0.5387, 0.7232, 0.5155], ["O", 0.6447, 0.1156, 0.583], ["O", 0.1571, 0.798, 0.5085], ["Ti", 0.5857, 0.4679, 0.766], ["La", 0.934, 0.4604, 0.9011], ["O", 0.0296, 0.6772, 0.6393], ["O", 0.5724, 0.8718, 0.5071], ["O", 0.7561, 0.3315, 0.5842], ["O", 0.5875, 0.6974, 0.5682], ["O", 0.711, 0.0625, 0.7997], ["Ti", 0.1778, 0.1743, 0.6729], ["O", 0.6512, 0.7778, 0.8881], ["O", 0.0732, 0.7558, 0.7725], ["La", 0.0993, 0.96, 0.756], ["La", 0.9875, 0.3555, 0.6218], ["O", 0.9753, 0.4973, 0.8188], ["La", 0.353, 0.4652, 0.8201], ["O", 0.741, 0.7855, 0.7913], ["O", 0.862, 0.4291, 0.486], ["O", 0.9849, 0.7834, 0.5641], ["La", 0.6794, 0.2539, 0.9256], ["O", 0.1549, 0.0583, 0.4832], ["O", 0.3474, 0.862, 0.4682], ["Ti", 0.2762, 0.7251, 0.9421], ["Ti", 0.7972, 0.9455, 0.7853], ["O", 0.6137, 0.639, 0.9768], ["La", 0.1372, 0.6073, 0.5719], ["La", 0.2719, 0.8997, 0.6511], ["Ti", 0.4133, 0.6739, 0.5913], ["O", 0.3191, 0.107, 0.8586], ["O", 0.4926, 0.9569, 0.8794], ["O", 0.3598, 0.3627, 0.9766], ["La", 0.6678, 0.5784, 0.9032], ["O", 0.2032, 0.54, 0.7456], ["O", 0.1812, 0.1299, 0.617], ["Ti", 0.5994, 0.0898, 0.6348], ["O", 0.4377, 0.4503, 0.7496], ["La", 0.048, 0.0399, 0.5715], ["Ti", 0.9883, 0.7784, 0.509], ["Ti", 0.1919, 0.739, 0.8113], ["Ti", 0.5209, 0.9316, 0.7391], ["O", 0.2149, 0.7629, 0.6997], ["La", 0.4978, 0.0906, 0.8252], ["O", 0.6112, 0.6258, 0.4771], ["O", 0.814, 0.7458, 0.5086], ["O", 0.432, 0.8526, 0.7047], ["O", 0.9586, 0.9261, 0.4942], ["Ti", 0.7984, 0.1767, 0.5638], ["O", 0.3946, 0.7061, 0.5289], ["O", 0.9628, 0.5119, 0.5791], ["O", 0.6789, 0.522, 0.6275], ["O", 0.8826, 0.8536, 0.9682], ["O", 0.6466, 0.9145, 0.628], ["O", 0.4511, 0.0525, 0.6325], ["Ti", 0.975, 0.1622, 0.8966], ["O", 0.1395, 0.1172, 0.7931], ["O", 0.4523, 0.5823, 0.8864], ["La", 0.2895, 0.2111, 0.9264], ["O", 0.2153, 0.8909, 0.8138], ["O", 0.3554, 0.5358, 0.5842], ["Ti", 0.2321, 0.2004, 0.8228], ["O", 0.3204, 0.2635, 0.6512], ["O", 0.1324, 0.1753, 0.8801], ["O", 0.2864, 0.7447, 0.6043], ["O", 0.4623, 0.4483, 0.4987], ["O", 0.2807, 0.2846, 0.5164], ["O", 0.1788, 0.4117, 0.6011], ["O", 0.2994, 0.7852, 0.8924], ["O", 0.5891, 0.2543, 0.6517], ["O", 0.8819, 0.8667, 0.6689], ["Ti", 0.4145, 0.4698, 0.9223], ["O", 0.8258, 0.1342, 0.8813], ["Ti", 0.3432, 0.4237, 0.5306], ["La", 0.499, 0.9704, 0.9465], ["O", 0.951, 0.2162, 0.5713], ["O", 0.4014, 0.7867, 0.9707], ["Ti", 0.3178, 0.3991, 0.6226], ["O", 0.2945, 0.0079, 0.9432], ["O", 0.6806, 0.8935, 0.7299], ["O", 0.4954, 0.8927, 0.7912], ["O", 0.2382, 0.5336, 0.5123], ["O", 0.855, 0.6281, 0.8828], ["O", 0.8158, 0.3382, 0.6658], ["La", 0.1806, 0.9591, 0.8824], ["La", 0.484, 0.776, 0.8514], ["O", 0.1054, 0.6978, 0.8525], ["O", 0.6011, 0.2127, 0.8643], ["O", 0.8934, 0.9084, 0.8278], ["O", 0.9983, 0.011, 0.9076], ["La", 0.7261, 0.8917, 0.5588], ["O", 0.1512, 0.168, 0.9805], ["O", 0.7673, 0.1777, 0.5109], ["Ti", 0.6573, 0.6748, 0.6301], ["Ti", 0.0188, 0.3579, 0.8078], ["Ti", 0.9588, 0.7998, 0.6236], ["O", 0.7978, 0.4699, 0.9516], ["O", 0.6486, 0.3307, 0.7541], ["O", 0.7201, 0.0679, 0.6761]]}, "structure_after_r2scan": {"lattice_angstrom": [[11.782, 0.0, 0.0], [0.0, 11.782, 0.0], [0.0, 0.0, 32.147]], "sites_fractional": [["Ga", 0.0311, 0.9921, 0.4479], ["In", 0.2366, 0.2152, 0.4592], ["Ga", 0.9741, 0.5057, 0.4583], ["In", 0.2639, 0.6893, 0.474], ["Ga", 0.4712, 0.9594, 0.4657], ["In", 0.7923, 0.2783, 0.4598], ["Ga", 0.52, 0.5036, 0.4511], ["In", 0.7393, 0.7345, 0.4476], ["As", 0.1088, 0.3708, 0.4194], ["As", 0.391, 0.1186, 0.4133], ["As", 0.1321, 0.8458, 0.4097], ["As", 0.3859, 0.6175, 0.4111], ["As", 0.6249, 0.36, 0.4133], ["As", 0.9004, 0.1296, 0.4132], ["As", 0.61, 0.8807, 0.4113], ["As", 0.8863, 0.6246, 0.4045], ["Ga", 0.0045, 0.2544, 0.366], ["In", 0.2494, 0.9962, 0.3675], ["Ga", 0.0038, 0.7555, 0.3632], ["In", 0.243, 0.4921, 0.3684], ["Ga", 0.4962, 0.2456, 0.3665], ["In", 0.7547, 0.0058, 0.3679], ["Ga", 0.4984, 0.7516, 0.366], ["In", 0.7448, 0.4936, 0.3651], ["As", 0.1151, 0.125, 0.3207], ["As", 0.385, 0.375, 0.3207], ["As", 0.1151, 0.625, 0.3207], ["As", 0.385, 0.875, 0.3207], ["As", 0.6151, 0.125, 0.3207], ["As", 0.885, 0.375, 0.3207], ["As", 0.6151, 0.625, 0.3207], ["As", 0.885, 0.875, 0.3207], ["Ga", 0.0, 0.0, 0.2749], ["In", 0.25, 0.25, 0.2749], ["Ga", 0.0, 0.5, 0.2749], ["In", 0.25, 0.75, 0.2749], ["Ga", 0.5, 0.0, 0.2749], ["In", 0.75, 0.25, 0.2749], ["Ga", 0.5, 0.5, 0.2749], ["In", 0.75, 0.75, 0.2749], ["As", 0.1151, 0.375, 0.2291], ["As", 0.385, 0.125, 0.2291], ["As", 0.1151, 0.875, 0.2291], ["As", 0.385, 0.625, 0.2291], ["As", 0.6151, 0.375, 0.2291], ["As", 0.885, 0.125, 0.2291], ["As", 0.6151, 0.875, 0.2291], ["As", 0.885, 0.625, 0.2291], ["Ga", 0.0, 0.25, 0.1832], ["In", 0.25, 0.0, 0.1832], ["Ga", 0.0, 0.75, 0.1832], ["In", 0.25, 0.5, 0.1832], ["Ga", 0.5, 0.25, 0.1832], ["In", 0.75, 0.0, 0.1832], ["Ga", 0.5, 0.75, 0.1832], ["In", 0.75, 0.5, 0.1832], ["As", 0.1151, 0.125, 0.1374], ["As", 0.385, 0.375, 0.1374], ["As", 0.1151, 0.625, 0.1374], ["As", 0.385, 0.875, 0.1374], ["As", 0.6151, 0.125, 0.1374], ["As", 0.885, 0.375, 0.1374], ["As", 0.6151, 0.625, 0.1374], ["As", 0.885, 0.875, 0.1374], ["Ga", 0.9971, 0.0048, 0.0926], ["In", 0.2433, 0.2543, 0.0908], ["Ga", 0.9951, 0.5067, 0.091], ["In", 0.2467, 0.7535, 0.0926], ["Ga", 0.5003, 0.0017, 0.0924], ["In", 0.7512, 0.2479, 0.0901], ["Ga", 0.5053, 0.4923, 0.0947], ["In", 0.7512, 0.7513, 0.0912], ["As", 0.1016, 0.3793, 0.0434], ["As", 0.3811, 0.1231, 0.0488], ["As", 0.113, 0.8838, 0.0479], ["As", 0.3848, 0.6157, 0.0539], ["As", 0.6133, 0.3738, 0.0447], ["As", 0.8866, 0.1214, 0.0422], ["As", 0.6114, 0.8755, 0.0455], ["As", 0.8949, 0.6387, 0.0438], ["Ga", 0.0205, 0.2288, 0.9962], ["In", 0.2345, 0.0138, 0.0015], ["Ga", 0.0027, 0.7803, 0.9959], ["In", 0.2685, 0.4823, 0.0071], ["Ga", 0.4743, 0.2623, 0.0029], ["In", 0.7742, 0.9659, 0.9999], ["Ga", 0.5063, 0.7223, 0.0082], ["In", 0.7315, 0.5301, 0.0069], ["O", 0.1697, 0.3548, 0.8131], ["O", 0.3964, 0.3382, 0.5792], ["O", 0.3011, 0.4837, 0.6719], ["O", 0.4921, 0.0787, 0.7376], ["O", 0.1862, 0.0395, 0.7016], ["O", 0.8466, 0.0183, 0.5758], ["La", 0.0327, 0.652, 0.7054], ["La", 0.4125, 0.2437, 0.7163], ["Ti", 0.7156, 0.7082, 0.7388], ["O", 0.5538, 0.4256, 0.933], ["O", 0.2054, 0.2783, 0.7182], ["O", 0.9612, 0.2938, 0.8546], ["O", 0.058, 0.9028, 0.6249], ["La", 0.8001, 0.5565, 0.5442], ["O", 0.055, 0.4565, 0.6821], ["O", 0.7548, 0.3895, 0.8787], ["O", 0.3887, 0.0419, 0.5074], ["La", 0.8399, 0.9391, 0.8965], ["O", 0.702, 0.0142, 0.9437], ["La", 0.7538, 0.2657, 0.8243], ["O", 0.5042, 0.1745, 0.9568], ["O", 0.3419, 0.6509, 0.7915], ["La", 0.9123, 0.6868, 0.8155], ["O", 0.6044, 0.6044, 0.7467], ["O", 0.3424, 0.3723, 0.8849], ["Ti", 0.185, 0.4308, 0.7077], ["O", 0.9268, 0.2718, 0.771], ["O", 0.3617, 0.24, 0.7924], ["Ti", 0.7358, 0.9012, 0.6733], ["O", 0.8881, 0.0042, 0.7448], ["Ti", 0.6842, 0.3599, 0.6317], ["O", 0.8491, 0.6401, 0.7407], ["O", 0.6913, 0.7228, 0.6784], ["O", 0.302, 0.566, 0.949], ["O", 0.9589, 0.2618, 0.9443], ["O", 0.5717, 0.4365, 0.8134], ["La", 0.374, 0.6518, 0.7126], ["O", 0.0096, 0.2008, 0.6716], ["La", 0.3551, 0.143, 0.5762], ["O", 0.128, 0.7381, 0.9645], ["O", 0.2412, 0.9673, 0.5601], ["O", 0.7839, 0.7303, 0.5999], ["Ti", 0.2571, 0.9476, 0.5056], ["O", 0.0059, 0.6184, 0.4979], ["La", 0.8323, 0.1975, 0.7148], ["O", 0.4879, 0.6688, 0.6384], ["Ti", 0.5318, 0.7224, 0.5138], ["O", 0.6411, 0.1045, 0.5811], ["O", 0.1527, 0.7984, 0.5065], ["Ti", 0.5946, 0.4457, 0.7602], ["La", 0.9224, 0.465, 0.8983], ["O", 0.0259, 0.6728, 0.6332], ["O", 0.5665, 0.871, 0.5059], ["O", 0.7537, 0.3214, 0.5838], ["O", 0.5816, 0.7002, 0.5663], ["O", 0.7065, 0.0573, 0.8005], ["Ti", 0.1588, 0.1681, 0.6721], ["O", 0.5972, 0.7885, 0.8964], ["O", 0.0587, 0.7603, 0.7661], ["La", 0.0823, 0.9617, 0.7615], ["La", 0.9709, 0.3549, 0.6195], ["O", 0.9425, 0.4867, 0.8157], ["La", 0.3627, 0.453, 0.8157], ["O", 0.7383, 0.782, 0.7897], ["O", 0.8556, 0.4299, 0.4848], ["O", 0.9791, 0.7878, 0.5614], ["La", 0.6751, 0.2499, 0.9255], ["O", 0.1515, 0.0569, 0.4824], ["O", 0.3482, 0.8584, 0.4683], ["Ti", 0.2735, 0.7221, 0.9456], ["Ti", 0.7913, 0.9422, 0.7834], ["O", 0.6155, 0.6455, 0.9801], ["La", 0.1277, 0.6031, 0.569], ["La", 0.2572, 0.8993, 0.6509], ["Ti", 0.4033, 0.6702, 0.5893], ["O", 0.33, 0.1298, 0.8617], ["O", 0.4372, 0.947, 0.8692], ["O", 0.3649, 0.3583, 0.978], ["La", 0.6617, 0.5962, 0.9069], ["O", 0.1852, 0.5444, 0.7453], ["O", 0.1784, 0.1096, 0.6184], ["Ti", 0.5971, 0.0825, 0.6334], ["O", 0.4472, 0.4294, 0.7423], ["La", 0.0443, 0.0331, 0.5702], ["Ti", 0.9829, 0.7785, 0.5067], ["Ti", 0.1891, 0.7111, 0.7974], ["Ti", 0.5159, 0.9274, 0.735], ["O", 0.212, 0.7504, 0.6955], ["La", 0.4939, 0.088, 0.8205], ["O", 0.6093, 0.6225, 0.4774], ["O", 0.8089, 0.7447, 0.5075], ["O", 0.425, 0.8481, 0.7014], ["O", 0.9526, 0.9252, 0.4911], ["Ti", 0.7961, 0.1696, 0.5621], ["O", 0.3882, 0.6983, 0.5275], ["O", 0.9505, 0.5114, 0.5763], ["O", 0.6708, 0.5197, 0.6207], ["O", 0.8906, 0.8589, 0.9687], ["O", 0.6416, 0.906, 0.6279], ["O", 0.4477, 0.0505, 0.6325], ["Ti", 0.9896, 0.1731, 0.8969], ["O", 0.1508, 0.0908, 0.808], ["O", 0.454, 0.5726, 0.8779], ["La", 0.2996, 0.2096, 0.9293], ["O", 0.2217, 0.8584, 0.811], ["O", 0.338, 0.5335, 0.583], ["Ti", 0.2316, 0.2073, 0.8268], ["O", 0.3032, 0.2585, 0.6489], ["O", 0.1427, 0.204, 0.8826], ["O", 0.2808, 0.7454, 0.6021], ["O", 0.4581, 0.4435, 0.4984], ["O", 0.2747, 0.2802, 0.5164], ["O", 0.1631, 0.4063, 0.5994], ["O", 0.2877, 0.7743, 0.8951], ["O", 0.5858, 0.2476, 0.6498], ["O", 0.8783, 0.8456, 0.67], ["Ti", 0.4152, 0.4709, 0.9183], ["O", 0.8372, 0.1351, 0.8839], ["Ti", 0.3363, 0.4206, 0.5296], ["La", 0.5085, 0.9416, 0.9341], ["O", 0.9476, 0.2098, 0.5691], ["O", 0.3986, 0.7891, 0.9732], ["Ti", 0.3013, 0.3958, 0.6214], ["O", 0.3006, 0.0021, 0.942], ["O", 0.6751, 0.8866, 0.7277], ["O", 0.4945, 0.8891, 0.787], ["O", 0.2328, 0.5285, 0.5093], ["O", 0.8427, 0.6425, 0.8801], ["O", 0.803, 0.3483, 0.6648], ["La", 0.2113, 0.9626, 0.8752], ["La", 0.4545, 0.7671, 0.8443], ["O", 0.1146, 0.6528, 0.8381], ["O", 0.6037, 0.1938, 0.8648], ["O", 0.8995, 0.9076, 0.8232], ["O", 0.0201, 0.0179, 0.9026], ["La", 0.7178, 0.8907, 0.5574], ["O", 0.1526, 0.1617, 0.9812], ["O", 0.7638, 0.1715, 0.5091], ["Ti", 0.6489, 0.6723, 0.6278], ["Ti", 0.0121, 0.3565, 0.8065], ["Ti", 0.949, 0.7946, 0.6205], ["O", 0.7997, 0.4883, 0.9515], ["O", 0.6775, 0.3177, 0.7499], ["O", 0.7202, 0.0602, 0.6738]]}, "definitions": "The barrier for holes is the channel's valence edge less the insulator's, and that for electrons is the insulator's conduction edge less the channel's. By our own rule, the glass's valence edge passes over one filled level for every 20 anions, which in oxides usually puts it 0.2 to 0.7 eV under the highest, and with nitrogen can put it further. Its conduction edge passes over up to as many empty levels that are spread over fewer than ten atoms.", "run_times": ["r²SCAN and HSE06 on the channel's crystal in our DFT code (8 atoms): 279 s on 16 vCPUs (AMD EPYC).", "melt, quench and vibrations of the glass with PET-MAD, 6 runs (99 atoms): 1,944 to 2,293 s each on 4 vCPUs (AMD EPYC).", "r²SCAN relaxation of the glass in our DFT code, 6 runs (99 atoms): 175 to 718 s each on 16 vCPUs (AMD EPYC, Intel Xeon).", "levels of the glass in our DFT code, once with HSE06 and twice with dielectric-dependent PBE0, 6 runs (99 atoms): 275 to 429 s each on 16 vCPUs (AMD EPYC, Intel Xeon).", "melt and quench of the insulator on the channel with PET-MAD, 10 runs (232 atoms): 532 to 1,101 s each on 16 vCPUs (AMD EPYC, Intel Xeon).", "r²SCAN relaxation of the stack in our DFT code, 10 runs (232 atoms): 402 to 1,232 s each on 16 vCPUs (AMD EPYC, Intel Xeon)."]}